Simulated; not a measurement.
{"title": "On α-AlF₃(01-12) with one added AlF₃ unit, one Al atom takes 1 DME", "sort": "ligand addition", "process": "A model of a step in thermal atomic layer etching. Materials and reagents are varied systematically, so this pair needn't be a known or workable etch.", "surface": "α-AlF₃(01-12) with one added AlF₃ unit. The reacting atom is the added Al. It starts with 5 F as neighbours, of which 1 F is terminal.", "notation": "Each energy is that of its equation's right side less the left, so it's negative where energy is released. What isn't in square brackets is a gas. DME is 1,2-dimethoxyethane.", "series": [{"series": "On fluorides and fluorinated surfaces, a metal atom takes 1 DME", "what_changes": "the surface", "here": "α-AlF₃(01-12) with one added AlF₃ unit"}, {"series": "On surfaces of AlF₃, a metal atom takes 1 DME", "what_changes": "the face or the site", "here": "α-AlF₃(01-12) with one added AlF₃ unit"}, {"series": "On α-AlF₃(01-12) with one added AlF₃ unit, one Al atom takes 1 of a neutral base", "what_changes": "the ligand", "here": "DME"}], "method": {"slab": "The slab was cut from the crystal, at r²SCAN+rVV10's lattice, as a stoichiometric and nonpolar one whose ending the learned potential PET-MAD chose. Both its sides were relaxed in r²SCAN+rVV10 before its lowest atoms were held. One formula unit was then put on top, in the lowest place that the potential found, as a model of a rough surface. For this record DFT relaxed all but the 56 held atoms of the slab's 196 (Al₄₉F₁₄₇), in a periodic cell of 13.87 by 13.87 Å at 88° (1.92 nm²) that is 32.5 Å high.", "dft": "Plane-wave PAW DFT in our DFT code, with a cutoff of 570 eV (around which the plane waves fade out), the Γ point alone, Gaussian smearing of 0.02 eV and a dipole correction. Each gas is one molecule in a box, at the same cutoff. Structures were converged on r²SCAN+rVV10's own forces, to 0.03 eV/Å unless a doubt says otherwise, by our optimiser, in which a learned potential only chooses the next point. Each energy is then a single point with a search for lower electronic states, magnetic ones included. The values in HSE06-D3(BJ), rev-vdW-DF2, RPBE and ωB97M-V are such single points on r²SCAN+rVV10's structures, and not those methods' own minima or saddles. RPBE has no dispersion term, so can put a state that dispersion binds, as it does a large adsorbed molecule, far too high.", "search": "Each changed surface was searched with the potential PET-MAD-S 1.6, learned from r²SCAN without spin, with D3(BJ) added, in 336 to 480 relaxations from random starts, short hot dynamics, ligands placed anew and hops of anions. Only forms in which every ligand is whole and bonded to the reacting atom, and no other metal atom has moved by over 1.6 Å, were counted. Those counts include a deeper search, from new starts and with more moves of anions, for the surface without its Al atom and 3 F. The vacancy was also searched without the limit on moves, which gained 0.1 eV at most. Molecules' shapes and spins were searched with the learned potential OrbMol-v2. DFT relaxed the lowest one or few of each, and its own lowest is given. A lower form may exist.", "crystal": "The bulk crystal is AlF₃ in the space group R-3c, relaxed in r²SCAN+rVV10, with a 5×5×5 mesh of k-points."}, "known_errors": ["This sort of step hasn't been checked against measurements on surfaces.", "A search with twice the effort and another seed led DFT to a form of one of the changed surfaces over 0.1 eV lower in 11 of 46 repeated cases (by up to 1.33 eV). Those repeats were made without any deeper search. On halides, slabs with 1.5 to 2.1 times the atoms changed 12 cases' energies by 0.076 eV on average (2.1% of their mean size), and by at most 0.22. VASP, on the same structures and where it found the same total moments, changed 26 cases' energies by 0.035 eV on average (1.3% of their mean size), and by at most 0.18. A finer k-mesh changed 24 cases' energies by 0.007 eV on average (0.2% of their mean size), and by at most 0.08.", "With two or more ligands on the atom, one search alone can miss a far lower form. ", "Molecules and crystals passed our check of the changes between like cases, against measured or tabulated enthalpies, which include the vibrations that these energies lack. r²SCAN+rVV10's mean errors, with their shares of the enthalpies' mean size, were 0.17 eV (5%) for 19 sublimations of halides, 0.10 eV (9%) for 13 gaseous dimers and adducts, 0.31 eV (33%) for 9 gas reactions that each exchange two to four F for Cl (half of it from InF₃ alone) and 0.33 eV (35%) for 4 reactions that form gaseous acetylacetonates. In the first two groups its values mostly lie above the enthalpies. On r²SCAN+rVV10's structures the four shares were 4, 8, 50 and 52% in HSE06-D3(BJ); 11, 10, 39 and 46% in rev-vdW-DF2; 43, 42, 41 and 53% in RPBE; 4, 5, 35 and 24% in ωB97M-V.", "Energies are electronic ones, extrapolated to no smearing, with no zero-point, thermal or entropy terms and no spin–orbit coupling. They hold for this slab and coverage, and the slab's size wasn't varied for this case.", "These are differences between minima. No barrier was calculated, nor any decomposition of the ligands, and each gas is the one written molecule, though some would condense or form larger ones."], "values": [{"quantity": "energy to take up the last ligand", "definition": "[the starting surface] + DME → [the surface with 1 DME on its Al atom]", "eV": {"r²SCAN+rVV10": -2.09, "HSE06-D3(BJ)": -1.89, "rev-vdW-DF2": -1.92, "RPBE": -0.85, "ωB97M-V": -2.14}, "agreement": "The 4 methods with dispersion agree on the sign, and span 0.25 eV, or 12% of r²SCAN+rVV10's value. RPBE, without dispersion, has the same sign as r²SCAN+rVV10."}, {"quantity": "energy for the atom to leave with its ligands", "definition": "[the surface with 1 DME on its Al atom] → [the surface without its Al atom and 3 F] + AlF₃(DME)", "eV": {"r²SCAN+rVV10": 3.83, "HSE06-D3(BJ)": 3.52, "rev-vdW-DF2": 3.29, "RPBE": 1.76, "ωB97M-V": 3.75}, "agreement": "The 4 methods with dispersion agree on the sign, and span 0.54 eV, or 14% of r²SCAN+rVV10's value. RPBE, without dispersion, has the same sign as r²SCAN+rVV10."}, {"quantity": "energy for the atom to leave as its plain halide", "definition": "[the starting surface] → [the surface without its Al atom and 3 F] + AlF₃", "eV": {"r²SCAN+rVV10": 3.51, "HSE06-D3(BJ)": 3.19, "rev-vdW-DF2": 2.85, "RPBE": 1.82, "ωB97M-V": 3.32}, "agreement": "The 4 methods with dispersion agree on the sign, and span 0.66 eV, or 19% of r²SCAN+rVV10's value. RPBE, without dispersion, has the same sign as r²SCAN+rVV10."}, {"quantity": "energy of the whole removal from this site", "definition": "[the starting surface] + DME → [the surface without its Al atom and 3 F] + AlF₃(DME)", "eV": {"r²SCAN+rVV10": 1.74, "HSE06-D3(BJ)": 1.62, "rev-vdW-DF2": 1.37, "RPBE": 0.91, "ωB97M-V": 1.61}, "agreement": "The 4 methods with dispersion agree on the sign, and span 0.37 eV, or 21% of r²SCAN+rVV10's value. RPBE, without dispersion, has the same sign as r²SCAN+rVV10."}, {"quantity": "energy of the whole removal from the bulk crystal", "definition": "[one Al atom's share of the bulk crystal] + DME → AlF₃(DME)", "eV": {"r²SCAN+rVV10": 1.66, "HSE06-D3(BJ)": 1.57, "rev-vdW-DF2": 1.35, "RPBE": 0.91, "ωB97M-V": 1.54}, "agreement": "The 4 methods with dispersion agree on the sign, and span 0.31 eV, or 19% of r²SCAN+rVV10's value. RPBE, without dispersion, has the same sign as r²SCAN+rVV10."}], "notes": ["In the search for the surface with 1 DME on its Al atom, the learned potential met a form 0.18 eV below its own lowest, in which a ligand was no longer bonded to the reacting atom, and which DFT didn't calculate. That form was passed over, so the state may be metastable."], "states": {"about": "All of these are r²SCAN+rVV10's, unless a key names another method. An atom's number is its place in the cell, and a bonded neighbour is any atom within about 1.3 times the sum of the covalent radii. A slab's gap and edges are those of the whole thin slab at its k-points, surface states and underside included, so they aren't the material's own. Where a molecule has no bound empty level, its LUMO is a state of its box. The dipole is the whole cell's, and is positive where its positive end is on top. Numbers differ from state to state. Positions are those of the reacting atom, its ligands and their bonded neighbours, or of the atoms around a vacancy, with the vacuum along +z.", "each": [{"state": "the starting surface", "formula": "Al₄₉F₁₄₇", "bonded_neighbours_Å": {"Al193": "F195 1.63, F181 1.83, F196 1.84, F194 1.84, F183 1.85"}, "bonds_that_tie_it_to_the_surface_Å": {"Al193": [1.83, 1.84, 1.84, 1.85]}, "bader_charges_e": {"Al193": 2.64}, "gap_eV": {"r²SCAN+rVV10": 6.67, "HSE06-D3(BJ)": 8.11}, "band_edges_from_the_vacuum_eV": {"r²SCAN+rVV10": {"highest_filled": -9.94, "lowest_empty": -3.27}, "HSE06-D3(BJ)": {"highest_filled": -11.13, "lowest_empty": -3.02}}, "dipole_e_Å": 0.18, "positions_Å": "F181 3.50 0.83 16.38; F183 1.04 3.36 16.57; Al193 2.30 2.06 16.99; F194 1.07 0.82 16.41; F195 2.34 2.02 18.61; F196 3.59 3.25 16.41"}, {"state": "the surface with 1 DME on its Al atom", "formula": "Al₄₉C₄H₁₀O₂F₁₄₇", "other_starts_relaxed_by_dft_lie_higher_by_eV": [0.13, 0.16], "bonded_neighbours_Å": {"Al193": "F195 1.64, F181 1.78, F196 1.78, O201 1.88, O197 1.90"}, "bonds_that_tie_it_to_the_surface_Å": {"Al193": [1.78, 1.78]}, "ligands'_bonds_to_metal_atoms_Å": ["DME: O197–Al193 1.90, O201–Al193 1.88"], "rise_from_its_starting_place_Å": 0.65, "bader_charges_e": {"Al193": 2.63, "O197": -1.23, "O201": -1.24, "sum over the ligands": 0.09}, "gap_eV": {"r²SCAN+rVV10": 6.55, "HSE06-D3(BJ)": 7.7}, "band_edges_from_the_vacuum_eV": {"r²SCAN+rVV10": {"highest_filled": -8.21, "lowest_empty": -1.66}, "HSE06-D3(BJ)": {"highest_filled": -9.11, "lowest_empty": -1.41}}, "dipole_e_Å": 1.93, "positions_Å": "F181 3.67 0.94 16.41; Al193 3.80 2.23 17.64; F195 5.12 1.95 18.58; F196 4.41 3.34 16.38; O197 2.52 1.27 18.67; C198 2.53 -0.18 18.83; C199 1.22 1.90 18.74; C200 1.54 3.34 19.03; O201 2.70 3.65 18.20; C202 2.98 5.07 18.13; H203 3.57 -0.47 18.77; H204 2.13 -0.39 19.82; H205 1.93 -0.63 18.05; H206 0.70 1.76 17.79; H207 0.64 1.45 19.55; H208 0.73 4.00 18.74; H209 1.85 3.50 20.07; H210 2.21 5.53 17.51; H211 2.97 5.47 19.14; H212 3.96 5.20 17.69"}, {"state": "DME", "formula": "C₄H₁₀O₂", "bader_charges_e": {"O5": -1.12}}, {"state": "the surface without its Al atom and 3 F", "formula": "Al₄₈F₁₄₄", "bonded_neighbours_Å": {"F180": "Al35 1.66", "F192": "Al45 1.66", "Al45": "F192 1.66, F173 1.84, F169 1.84, F182 1.85, F174 1.86, F168 1.90", "Al34": "F150 1.73, F173 1.76, F149 1.76, F148 1.76, F152 1.76", "Al47": "F146 1.73, F65 1.75, F169 1.76, F145 1.76, F175 1.76", "F182": "Al16 1.76, Al45 1.85", "Al16": "F101 1.73, F102 1.75, F100 1.76, F182 1.76, F103 1.76"}, "gap_eV": {"r²SCAN+rVV10": 6.76, "HSE06-D3(BJ)": 8.2}, "dipole_e_Å": 0.0, "positions_Å": "Al16 -2.95 3.88 14.53; Al34 3.98 3.88 14.53; Al45 0.55 3.86 14.92; Al47 0.38 0.41 14.53; F180 3.59 0.81 16.50; F182 -1.21 4.09 14.41; F192 0.24 4.27 16.49"}, {"state": "AlF₃(DME)", "formula": "AlC₄H₁₀O₂F₃", "other_starts_relaxed_by_dft_lie_higher_by_eV": [0.08], "bonded_neighbours_Å": {"Al1": "F3 1.67, F4 1.67, F2 1.68, O5 1.97, O9 2.21"}, "bader_charges_e": {"Al1": 2.62, "F2": -0.88, "F3": -0.88, "F4": -0.89, "O5": -1.21, "O9": -1.16}, "homo_lumo_gap_eV": {"r²SCAN+rVV10": 7.14, "HSE06-D3(BJ)": 7.69}, "positions_Å": "Al1 7.32 7.27 9.71; F2 6.70 6.33 8.46; F3 6.08 7.38 10.81; F4 8.80 6.63 10.16; O5 7.75 8.66 8.37; C6 7.18 8.71 7.05; C7 8.46 9.86 8.71; C8 9.08 9.61 10.06; O9 8.02 9.05 10.82; C10 8.38 8.76 12.17; H11 6.67 7.76 6.90; H12 6.48 9.54 6.99; H13 7.99 8.84 6.33; H14 7.74 10.69 8.75; H15 9.22 10.06 7.95; H16 9.91 8.90 10.00; H17 9.42 10.55 10.51; H18 9.22 8.06 12.20; H19 7.50 8.30 12.62; H20 8.63 9.69 12.69"}, {"state": "AlF₃", "formula": "AlF₃", "bonded_neighbours_Å": {"Al1": "F4 1.63, F3 1.63, F2 1.63"}, "bader_charges_e": {"Al1": 2.6, "F4": -0.87}}]}, "run_times": ["r²SCAN+rVV10 relaxation in our DFT code, with the learned potential PET-MAD choosing the steps, 6 runs (192 to 212 atoms): 95 to 523 s each on 16 vCPUs (AMD EPYC, Intel Xeon).", "r²SCAN+rVV10 single point in our DFT code, with a search for lower electronic states, 6 runs (192 to 212 atoms): 101 to 322 s each on 16 vCPUs (AMD EPYC, Intel Xeon).", "search for low forms with the learned potential PET-MAD and D3(BJ), 5 runs (192 to 212 atoms): 4,066 to 7,984 s each on 16 vCPUs (AMD EPYC).", "search for low forms with the learned potential PET-MAD and D3(BJ) (196 atoms): 4,768 s on 32 vCPUs (AMD EPYC).", "rev-vdW-DF2 single point in our DFT code, with a search for lower electronic states, 4 runs (192 to 212 atoms): 75 to 171 s each on 16 vCPUs (AMD EPYC, AMD EPYC 9755).", "RPBE single point in our DFT code, with a search for lower electronic states, 4 runs (192 to 212 atoms): 63 to 165 s each on 16 vCPUs (AMD EPYC, Intel Xeon).", "HSE06-D3(BJ) single point in our DFT code, with a search for lower electronic states (196 atoms): 17 s on one H200.", "ωB97M-V single point in our DFT code, with a search for lower electronic states (196 atoms): 52 s on one H200.", "HSE06-D3(BJ) single point in our DFT code, with a search for lower electronic states (212 atoms): 22 s on one H100.", "ωB97M-V single point in our DFT code, with a search for lower electronic states (212 atoms): 56 s on one H100.", "search for a molecule's low forms with the learned potential OrbMol-v2, 3 runs (4 to 20 atoms): 21 to 85 s each on 8 vCPUs (AMD EPYC, Intel Xeon).", "r²SCAN+rVV10 relaxation of a molecule in our DFT code, with the learned potential OrbMol-v2 choosing the steps, 4 runs (4 to 20 atoms): 13 to 62 s each on 16 vCPUs (AMD EPYC, Intel Xeon).", "r²SCAN+rVV10 single point of a molecule in our DFT code, with a search for lower electronic states, 2 runs (4 to 16 atoms): 29 to 47 s each on 8 vCPUs (AMD EPYC).", "rev-vdW-DF2 single point of a molecule in our DFT code, with a search for lower electronic states, 2 runs (4 to 16 atoms): 18 to 30 s each on 8 vCPUs (AMD EPYC).", "RPBE single point of a molecule in our DFT code, with a search for lower electronic states, 2 runs (4 to 16 atoms): 10 to 15 s each on 8 vCPUs (AMD EPYC).", "HSE06-D3(BJ) single point of a molecule in our DFT code, with a search for lower electronic states (16 atoms): 13 s on one H200.", "ωB97M-V single point of a molecule in our DFT code, with a search for lower electronic states (16 atoms): 20 s on one H200.", "HSE06-D3(BJ) single point in our DFT code, with a search for lower electronic states, 2 runs (192 atoms): 418 to 428 s each on 16 vCPUs (AMD EPYC).", "ωB97M-V single point in our DFT code, with a search for lower electronic states, 2 runs (192 atoms): 1,727 to 2,219 s each on 16 vCPUs (AMD EPYC).", "r²SCAN+rVV10 single point of a molecule in our DFT code, with a search for lower electronic states, 2 runs (20 atoms): 59 to 64 s each on 16 vCPUs (Intel Xeon).", "rev-vdW-DF2 single point of a molecule in our DFT code, with a search for lower electronic states (20 atoms): 37 s on 16 vCPUs (AMD EPYC).", "RPBE single point of a molecule in our DFT code, with a search for lower electronic states (20 atoms): 27 s on 16 vCPUs (Intel Xeon Platinum 8488C).", "HSE06-D3(BJ) single point of a molecule in our DFT code, with a search for lower electronic states (20 atoms): 11 s on one H100.", "ωB97M-V single point of a molecule in our DFT code, with a search for lower electronic states (20 atoms): 18 s on one H100.", "HSE06-D3(BJ) single point of a molecule in our DFT code, with a search for lower electronic states (4 atoms): 20 s on 8 vCPUs (AMD EPYC).", "ωB97M-V single point of a molecule in our DFT code, with a search for lower electronic states (4 atoms): 63 s on 8 vCPUs (AMD EPYC).", "r²SCAN+rVV10 single point of the bulk crystal in our DFT code, with a search for lower electronic states (8 atoms): 4 s on 16 vCPUs (AMD EPYC).", "rev-vdW-DF2 single point of the bulk crystal in our DFT code, with a search for lower electronic states (8 atoms): 4 s on 16 vCPUs (AMD EPYC).", "RPBE single point of the bulk crystal in our DFT code, with a search for lower electronic states (8 atoms): 3 s on 16 vCPUs (AMD EPYC).", "HSE06-D3(BJ) single point of the bulk crystal in our DFT code, with a search for lower electronic states (8 atoms): 42 s on 16 vCPUs (AMD EPYC).", "ωB97M-V single point of the bulk crystal in our DFT code, with a search for lower electronic states (8 atoms): 23 s on one H200."]}